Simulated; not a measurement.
{"formula": "Mg2Cu3Ga2", "space_group": "C2/m", "property": "plasma frequency and Fermi velocity", "method": {"name": "r²SCAN", "program": "The DFT code and BoltzTraP2 26.3.1", "known_error": "In our tests on 28 metals, its plasma frequencies missed the measured ones by 13% in the median and were mostly too high, most of all in the magnets Fe and FeSn, at 1.7 and 2.6 times the measured."}, "notes": ["BoltzTraP2 interpolated the bands from 1411 irreducible k-points. The sums over the Fermi surface are at 300 K, without spin–orbit coupling. The plasma frequency is Drude's, unscreened. All electrons are taken to have one mean free path λ, which isn't calculated. Correlations that make electrons heavier are left out."], "structure": {"cell": {"a": 9.215, "b": 4.062, "c": 6.255, "beta": 113.26}, "sites": [["Mg", "4i", 0.3542, 0, 0.2543], ["Cu", "2a", 0, 0, 0], ["Cu", "4i", 0.1151, 0, 0.4316], ["Ga", "4i", 0.363, 0, 0.7878]], "relaxed_in": "r²SCAN", "starting_structure": "a calculated one from the Alexandria database"}, "values": {"plasma_frequency_eV": 5.87, "rms_fermi_velocity_1e5_m_per_s": 9.28, "resistivity_times_mean_free_path_1e-16_ohm_m2": 14.0, "lowest_plasma_frequency_eV": 4.41, "highest_plasma_frequency_eV": 7.06, "resistivity_times_mean_free_path_along_best_axis_1e-16_ohm_m2": 10.6, "resistivity_times_mean_free_path_along_worst_axis_1e-16_ohm_m2": 21.3}, "ground_state": {"method": "r²SCAN", "program": "dft", "energy_above_hull_meV_per_atom": 80, "magnetic_order": "none"}, "notes_on_the_results": {"notes": ["The plasma frequency is 7.06 eV along b, 5.85 at 13° from the normal to the ab plane and 4.41 at 13° from a, with a root mean square of 5.87. On their own k-mesh, these sums have 0.24 states per eV and atom at the Fermi level.", "The resistivity times λ is 10.6 × 10⁻¹⁶ Ω m² along b, 13.8 at 17° from the normal to the ab plane and 21.3 at 17° from a, with a harmonic mean of 14.0."]}, "run_times": {"this_property": ["r²SCAN single point with band energies, 5 runs (7 atoms, 480 k-points): from 8 s (bands at 218 k-points) to 19 s (bands at 1,411 k-points) on 16 vCPUs (AMD EPYC), summing to 63 s.", "BoltzTraP2, band interpolation and Boltzmann transport, 3 runs (7 atoms, 5 bands): from 15 s (218 irreducible k-points) to 17 s (1,411 irreducible k-points) on 4 vCPUs (Intel Xeon), summing to 49 s.", "Together these used 20 vCPU-minutes."]}}